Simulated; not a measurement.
{"property": "core-level binding energies and their shifts (XPS)", "surface": "β-Si₃N₄(0001) with 6.0 Cl and 6.0 NH per nm²", "species": "The face's own top atoms, with nothing added.", "structure_from": "r²SCAN+rVV10 in our DFT code relaxed it.", "series": ["Core levels of β-Si₃N₄(0001), changing how the surface is ended"], "slab": "The slab was cut from the bulk crystal, with five atomic planes. Its lowest layers are held at the bulk's places, and their cut bonds are capped with H. Its top was annealed with the learned potential PET-MAD-S 1.6, and r²SCAN+rVV10 then chose among several forms. Here its cell has 45 Si, 60 N, 27 H and 9 Cl in all, on 1.50 nm². The crystal's own narrow channels run straight through the slab, to its held back. Its lowest empty level lies at its back.", "definition": "A binding energy is the energy that takes one electron out of that atom's core shell, with the other electrons relaxed and the nuclei held, as in the main line of an X-ray photoelectron spectrum (XPS). It counts from the clean face's vacuum level, with the substrate's own lines held where they are on the clean face, as spectra are aligned in practice. A measured spectrum counts from the sample's Fermi level, and so lies several eV lower, so it's the distances between the lines here, the substrate's included, that compare with one. A shift is this line less the other, so that a positive one is a higher binding energy. Its initial-state part is the change in the depth of the shell's Kohn–Sham level without a hole, and its final-state part is the rest, which is negative where the hole is better screened. Satellites, multiplets and vibrations are left out.", "method": "Plane-wave PAW DFT in VASP 6.6.1, in r²SCAN, HSE06 and PBEsol, all on that one structure, with a cutoff of 450 eV, real-space projectors, Gaussian smearing of 0.05 eV, the Γ point, and the Coulomb kernel cut off across the vacuum. The PAW files are Si_GW, N_GW, H and Cl_GW. Each energy is the difference of two self-consistent total energies, with and without the hole (ΔSCF). The hole is spherical and has no spin, and the rest of the core is frozen. The runs have no spin. The electron leaves the slab. Our own classical correction turns the thin slab, with a hole in every cell, into a thick solid with one hole. It treats the hole as a charge in a layered dielectric (after Komsa and Pasquarello, Phys. Rev. Lett. 110, 095505, 2013), whose permittivity is the slab's own answer to a field in r²SCAN. With a hole the bands' fillings are held, with few or no empty bands, so VASP's warnings of too few bands and of their order are expected. The energy is minimised until a step gains under 3 meV, or for at most 16 steps (twice, if those still gain over 30), in PBEsol from the ground state's orbitals, and then in each other functional from the last one's. That aims at the state which grows out of the ground state, though where the hole pulls an empty level down, electrons can drift into it. Charges are Bader's, from critic2, and count the hole's own. They're only a rough guide to a shift, since a hole makes its atom's basin swell, and the border between two atoms of one element moves easily. A bond here is a distance within about 0.4 Å of the sum of two covalent radii.", "scale": "The calculation gives only differences, so each functional is made to match one measured line of each element, which no shift depends on: Cl 2p3/2 at 207.39 eV in HCl gas (as given by Beach, 1985); Si 2p3/2 at 107.1 eV in SiH4 gas (our estimate from the 107.3 eV that Ozaki et al., 2016 give for Si 2p, which we take for the doublet's centre); N 1s at 405.52 eV in NH3 gas (as given by Jana and Herbert, 2023).", "known_errors": "Our lab check was on OH, water and small molecules on oxides, half of them on TiO₂. r²SCAN missed 14 measured shifts between two lines of one element in one sample by 0.30 eV on average, or 11% of their mean size (HSE06 by 0.31 eV and PBEsol by 0.29 eV), and by 1.1 at most, and had the right sign in 14 of the 14 of 0.2 eV or more. It missed 4 distances between lines of unlike elements by 0.34 eV on average, or 0.16% (HSE06 by 0.26 eV and PBEsol by 0.53 eV), and by 0.5 at most. That met our own marks. It had no case like this one, with such a species on this sort of substrate, so these values' errors may be larger. On the molecules by which we chose the PAW files, r²SCAN's shifts differed on average from those of all-electron PySCF, whose whole core relaxes, by 0.09 eV for Cl (3%; 7 molecules; 0.03 eV in the final-state part alone), 0.18 eV for Si (7%; 6 molecules; 0.11 eV in the final-state part alone) and 0.04 eV for N (1%; 8 molecules; 0.02 eV in the final-state part alone). In tests on a few insulators and semiconductors, a line moved by 0.03 eV on average and 0.16 at most with the holes twice as far apart, at the same coverage (21 holes, in PBEsol); by 0.03 eV on average and 0.10 at most with a thicker slab (9 holes, in PBEsol); by 0.01 eV on average and 0.08 at most with a finer k-mesh (15 holes, in PBEsol); by 0.03 eV on average and 0.13 at most with a cutoff of 600 eV and exact projectors (9 holes, in r²SCAN). Between our thin slabs of one compound, the distance of the substrate's own lines from each other varies by up to about 0.4 eV (0.7 in SrTiO₃). A line also depends on its structure: bonds 0.02 Å shorter moved one molecule's Hf 4f by 0.22 eV.", "substrate": {"about": "Its own lines are of a hole on one atom near the clean slab's middle, which is only 5 Å under its outermost atoms, moved by their initial-state shifts to the mean of that element's atoms there.", "binding_energy_eV": {"Si 2p3/2": {"r²SCAN": 106.91, "HSE06": 106.94, "PBEsol": 106.73}, "N 1s": {"r²SCAN": 402.66, "HSE06": 402.72, "PBEsol": 402.73}}, "standard_deviation_of_those_atoms'_levels_in_r²SCAN_eV": {"Si": 0.06, "N": 0.12}, "electronic_permittivity_in_the_slab's_middle_in_r²SCAN": 4.1}, "lines": [{"line": "Cl 2p3/2", "atom": "Cl1", "which_is": "Cl bonded to Si", "atoms_like_it_with_itself": 9, "bond_lengths_ang": {"Si": [2.07]}, "height_over_the_clean_face's_outermost_heavy_atom_ang": 0.0, "binding_energy_eV": {"r²SCAN": 205.13, "HSE06": 205.12, "PBEsol": 205.07}, "in_r²SCAN": {"bader_charge_without_and_with_the_hole_e": [-0.76, 0.01], "correction_for_the_hole's_images_already_included_eV": 2.04}}, {"line": "Si 2p3/2", "atom": "Si2", "which_is": "Si bonded to 3 N and Cl", "atoms_like_it_with_itself": 9, "bond_lengths_ang": {"N": [1.69, 1.71, 1.73], "Cl": [2.07]}, "height_over_the_clean_face's_outermost_heavy_atom_ang": -1.8, "binding_energy_eV": {"r²SCAN": 107.34, "HSE06": 107.39, "PBEsol": 107.14}, "shifts": [{"from": "the substrate's own line", "eV": {"r²SCAN": 0.43, "HSE06": 0.45, "PBEsol": 0.41}, "initial-state_part_in_r²SCAN_eV": 0.33, "final-state_part_in_r²SCAN_eV": 0.1}], "in_r²SCAN": {"bader_charge_without_and_with_the_hole_e": [3.05, 2.93], "correction_for_the_hole's_images_already_included_eV": 1.93}}, {"line": "N 1s", "atom": "N3", "which_is": "N bonded to H and 2 Si", "atoms_like_it_with_itself": 9, "bond_lengths_ang": {"H": [1.01], "Si": [1.69, 1.7]}, "height_over_the_clean_face's_outermost_heavy_atom_ang": -1.9, "binding_energy_eV": {"r²SCAN": 403.12, "HSE06": 403.15, "PBEsol": 403.15}, "shifts": [{"from": "the substrate's own line", "eV": {"r²SCAN": 0.46, "HSE06": 0.43, "PBEsol": 0.42}, "initial-state_part_in_r²SCAN_eV": -0.02, "final-state_part_in_r²SCAN_eV": 0.48}], "in_r²SCAN": {"bader_charge_without_and_with_the_hole_e": [-2.01, -1.59], "correction_for_the_hole's_images_already_included_eV": 1.92}}, {"line": "Si 2p3/2", "atom": "Si4", "which_is": "Si bonded to 4 N", "atoms_like_it_with_itself": 9, "bond_lengths_ang": {"N": [1.7, 1.73, 1.73, 1.74]}, "height_over_the_clean_face's_outermost_heavy_atom_ang": -3.2, "binding_energy_eV": {"r²SCAN": 106.93, "HSE06": 106.96, "PBEsol": 106.75}, "why_no_shift": "In this thin slab it's one of the atoms that set the substrate's own line.", "in_r²SCAN": {"bader_charge_without_and_with_the_hole_e": [3.1, 3.1], "correction_for_the_hole's_images_already_included_eV": 1.86}}, {"line": "N 1s", "atom": "N5", "which_is": "N bonded to 3 Si", "atoms_like_it_with_itself": 3, "bond_lengths_ang": {"Si": [1.71, 1.71, 1.71]}, "height_over_the_clean_face's_outermost_heavy_atom_ang": -1.7, "binding_energy_eV": {"r²SCAN": 402.64, "HSE06": 402.69, "PBEsol": 402.73}, "shifts": [{"from": "the substrate's own line", "eV": {"r²SCAN": -0.02, "HSE06": -0.03, "PBEsol": 0.0}, "initial-state_part_in_r²SCAN_eV": -0.25, "final-state_part_in_r²SCAN_eV": 0.23}], "in_r²SCAN": {"bader_charge_without_and_with_the_hole_e": [-2.31, -1.73], "correction_for_the_hole's_images_already_included_eV": 1.94}}, {"line": "N 1s", "atom": "N6", "which_is": "N bonded to 3 Si", "atoms_like_it_with_itself": 12, "bond_lengths_ang": {"Si": [1.73, 1.73, 1.73]}, "height_over_the_clean_face's_outermost_heavy_atom_ang": -3.2, "binding_energy_eV": {"r²SCAN": 402.85, "HSE06": 402.9, "PBEsol": 402.92}, "why_no_shift": "In this thin slab it's one of the atoms that set the substrate's own line.", "in_r²SCAN": {"bader_charge_without_and_with_the_hole_e": [-2.31, -1.72], "range_of_the_like_atoms'_initial-state_shifts_from_this_one_eV": [-0.25, 0.0], "correction_for_the_hole's_images_already_included_eV": 1.86}}], "agreement_of_the_functionals": {"shifts_whose_sign_they_agree_on": 2, "shifts_whose_sign_they_disagree_on": 0, "other_shifts_within_0.1_eV_of_zero_in_one_or_more": 1, "their_mean_span": "0.04 eV, or 12% of the shifts' mean size"}, "structure": {"about": "In Å, with z along the outward normal. The atoms with lines are numbered, and the slab's nearest atoms follow.", "cell_ang": [[13.158, 0.0, 0.0], [-6.579, 11.395, 0.0], [0.0, 0.0, 19.0]], "atoms": ["Cl1 0.00 0.00 0.00", "Si2 -0.50 -0.88 -1.80", "N3 2.05 1.29 -1.88", "Si4 4.86 6.30 -3.24", "N5 10.96 6.50 -1.74", "N6 6.58 3.72 -3.25", "H 1.59 1.56 -1.01", "Si 3.73 1.12 -1.80", "N 0.19 -2.42 -1.87", "Si 1.03 1.31 -3.24", "N 4.33 5.42 -1.87", "Si 10.31 4.92 -1.80", "Si 12.66 6.72 -1.80", "Si 9.93 7.85 -1.80", "N -2.19 -1.10 -1.74", "Si 6.10 2.90 -4.70", "Si 7.61 5.11 -3.24", "N 6.58 6.50 -3.15", "N 4.17 7.88 -3.25", "N 0.00 -0.07 -3.25", "Si 6.08 2.92 -1.80", "N 4.37 5.49 -4.70", "H 4.79 5.69 -1.01", "H 0.19 -2.95 -1.01", "N 4.17 0.28 -3.25", "N 6.77 1.38 -1.87", "N 4.38 2.70 -1.74", "N 8.63 5.09 -1.88", "N 13.35 5.18 -1.87", "N 10.91 9.22 -1.87"]}, "run_times": ["the ground state of a slab in VASP, in PBEsol and then r²SCAN and then HSE06, with its answer to a field (141 atoms): 1,347 s on 16 vCPUs (Intel Xeon).", "a core hole of a slab in VASP, in PBEsol and then r²SCAN and then HSE06, 8 runs (141 atoms): 988 to 3,590 s each on 16 vCPUs (AMD EPYC, Intel Xeon)."]}